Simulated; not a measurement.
{"material": "amorphous Zr₅₀La₃₈Si₁₂ oxide", "nominal_atomic_percent": {"La": 13.52, "O": 64.41, "Si": 4.27, "Zr": 17.79}, "how_its_cells_were_made": "The learned potential PET-MAD-S 1.6 cooled 6 melts of about 101 atoms (starting temperature 3900 to 4100 K) at 85 to 90 K/ps, with its pressure corrected to DFT's, to 45% of their starting temperature, and then to 300 K in a few ps. VASP, in r²SCAN+rVV10 without spin, then relaxed each glass's atoms and volume at 0 K. Springs kept the hot anions from pairing. So fast a quench leaves more disorder than a real glass has, and the composition may really crystallise or unmix.", "cell": "Number 6 of 6. One cell's values scatter about the glass's.", "atoms_in_the_cell": {"La": 14, "O": 65, "Si": 4, "Zr": 18}, "structure": {"method": "A learned potential's quench, last relaxed in r²SCAN+rVV10 by our DFT code.", "cubic_cell_side_angstrom": 11.18, "positions_angstrom": {"La": [[9.64, 4.95, 6.16], [0.94, 4.81, 3.6], [8.91, 10.33, 3.35], [7.86, 8.31, 11.03], [8.22, 0.92, 6.77], [5.36, 5.42, 0.26], [7.49, 2.57, 3.1], [5.38, 10.28, 1.79], [7.74, 1.39, 10.69], [2.28, 4.72, 7.01], [0.31, 7.75, 0.92], [1.64, 0.79, 6.57], [2.05, 11.0, 2.84], [4.63, 2.3, 8.6]], "O": [[3.84, 1.39, 3.02], [11.14, 3.06, 5.58], [8.1, 3.51, 5.24], [5.77, 9.46, 10.67], [8.94, 3.2, 8.36], [0.69, 1.65, 1.38], [9.11, 1.11, 1.61], [6.11, 5.35, 4.37], [2.6, 9.21, 10.51], [4.79, 4.92, 7.15], [5.38, 10.61, 6.63], [5.5, 3.7, 1.91], [2.89, 4.36, 4.84], [9.37, 6.17, 10.08], [10.66, 8.36, 4.42], [5.81, 1.29, 0.85], [2.88, 4.08, 2.03], [6.36, 3.55, 9.84], [6.22, 2.2, 6.79], [3.58, 3.45, 10.74], [2.69, 8.14, 5.4], [8.9, 9.98, 7.79], [6.74, 6.31, 9.85], [7.54, 9.76, 1.65], [9.27, 1.22, 4.6], [10.94, 8.48, 9.8], [5.43, 8.95, 3.9], [3.6, 0.02, 9.09], [1.01, 0.01, 10.04], [10.61, 0.96, 7.81], [3.64, 1.93, 6.44], [0.63, 0.92, 4.32], [9.91, 5.76, 3.87], [4.27, 6.51, 3.03], [0.68, 3.58, 10.51], [5.41, 2.99, 4.52], [3.29, 8.94, 2.13], [10.12, 1.88, 10.47], [3.37, 10.77, 4.96], [6.9, 8.48, 8.36], [9.31, 10.52, 10.45], [3.21, 6.67, 0.66], [8.2, 7.61, 4.43], [7.43, 5.42, 7.42], [1.65, 6.98, 2.73], [4.12, 6.09, 9.38], [9.51, 7.76, 2.11], [10.37, 3.06, 3.1], [0.74, 5.95, 5.68], [8.58, 3.76, 0.27], [3.15, 0.38, 0.51], [1.29, 6.32, 10.23], [4.23, 8.37, 7.99], [6.55, 0.64, 3.84], [1.59, 7.14, 7.85], [0.12, 9.98, 1.77], [6.59, 7.02, 1.62], [0.72, 9.72, 7.14], [6.05, 7.61, 6.1], [8.03, 10.06, 5.47], [1.73, 2.65, 8.08], [6.48, 0.58, 8.9], [11.11, 4.76, 8.08], [0.3, 5.0, 1.32], [9.87, 7.36, 7.12]], "Si": [[2.59, 10.83, 10.33], [3.13, 7.35, 2.19], [9.64, 7.31, 3.67], [10.64, 2.06, 4.38]], "Zr": [[4.45, 9.02, 5.7], [0.84, 7.96, 5.99], [4.88, 1.04, 5.11], [2.02, 4.72, 0.19], [11.0, 2.76, 8.81], [8.04, 4.61, 9.53], [10.85, 6.66, 8.86], [5.7, 6.62, 8.04], [4.35, 4.44, 3.55], [8.07, 8.5, 6.6], [10.71, 0.25, 0.52], [2.81, 7.56, 9.4], [4.1, 2.25, 1.21], [6.36, 4.07, 6.07], [6.32, 7.19, 3.58], [10.47, 3.2, 0.94], [5.5, 10.02, 8.77], [10.6, 10.21, 8.7]]}}, "density": {"method": "The volume that VASP's r²SCAN+rVV10 gave after the learned potential's quench.", "known_error": "It was 4% from the measured density (root mean square) in 45 oxide glasses and dense films.", "g_per_cm3": 5.63}, "thermal_conductivity": {"method": "Calculated by the harmonic theory of Allen and Feldman, in r²SCAN+rVV10 without spin, by our plane-wave PAW DFT code. That relaxed the cell's atoms again at its volume, to 0.003 eV/Å, and found its force constants by perturbation theory, at 500 eV and Γ. They were interpolated to 4×4×4 wavevectors, with the long-ranged forces of the Born charges. A mode's diffusivity sums its couplings to the others by the heat flux, and we gave that sum's delta function a Gaussian's standard deviation of 1 meV, which is four spacings of the lower half of the modes. The modes have Bose–Einstein statistics, and the structure is frozen at every temperature. Anharmonicity, the long free paths of sound waves, any electrons' heat and a film's interfaces are left out.", "known_error": "It usually reads low, and it failed its check on films. For about 55 bulk oxide glasses at room temperature, it gave a median 0.8 of the measured value, and 0.65 to 1.1 for eight in ten. About a quarter of those were measured as diffusivities, which we multiplied by our own heat capacities. For 19 oxide and nitride films the median was 0.8 too, but that range was 0.5 to 1.6, and it predicted the changes between one laboratory's films no better than assuming none. In–Zn and In–Ga–Zn oxides read 0.45 to 0.75, and no oxide of Hf or Zr could be checked. Other temperatures are nearly unchecked, and the cold values can be much lower still, as Si₃N₄'s was at 100 K.", "at_300_k_w_per_m_k": 0.811, "along_x_y_and_z_at_300_k_w_per_m_k": [0.827, 0.788, 0.818], "by_temperature_w_per_m_k": {"100 K": 0.419, "150 K": 0.575, "200 K": 0.685, "250 K": 0.76, "300 K": 0.811, "400 K": 0.874, "500 K": 0.908, "600 K": 0.928}}, "dielectric_response": {"method": "Perturbation theory in r²SCAN+rVV10 by our DFT code, on a shifted 2×2×2 mesh, with the ions' part from the harmonic modes at Γ. One soft mode can dominate that part in a cell.", "known_error": "These weren't themselves checked against measurements. In 356 oxide cells both constants were a median 2% above those of a method in VASP, whose static constant erred by about 25% against measured oxides. That one was 1.6 to 1.8 times too high for five of nine films with much La or Zr, and only 0.4 to 0.6 of the four highest measured constants, those of Nb₂O₅, SrTa₂O₆, LaLuO₃ and a bismuth borate.", "electronic_dielectric_constant": 4.28, "static_dielectric_constant": 25.4, "mean_born_charges_e": {"La": 4.23, "O": -2.51, "Si": 3.46, "Zr": 4.99}}, "run_times": ["r²SCAN+rVV10 relaxation, perturbation theory with a field and Allen–Feldman sums in our DFT code (101 atoms): 682 s on 16 vCPUs (AMD EPYC)."]}